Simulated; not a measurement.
{"formula": "BaCr5S8", "space_group": "C2/m", "property": "band gap", "method": {"name": "HSE06, without phonons or spin–orbit coupling", "program": "dft", "known_error": "In our tests HSE06 left no gap in two magnets that are measured to have one of about 1 eV or more."}, "notes": ["The calculation keeps the crystal's symmetry, so it could miss a gap that needs orbitals or charges to order, or atoms to pair.", "The remaining notes are on the crystal's structure and ground state.", "Without a U, r²SCAN can turn an insulating sulfide or selenide with moments into a metal, as r²SCAN did GaV₄S₈ in our tests, though most such metals had no gap in HSE06 either.", "r²SCAN can give a metal moments that are too large, or that the real one lacks, and can choose the wrong order.", "r²SCAN's large moments on Cr made several metals' volumes over 5% too large in our tests.", "r²SCAN puts the magnetic metals Cr, Fe and Co too low in energy beside many of their compounds, so this crystal's energy above the hull may be too high."], "caution": "The crystal's structure or ground state is in some doubt; see the notes after the results.", "structure": {"cell": {"a": 17.494, "b": 3.574, "c": 8.576, "beta": 105.42}, "sites": [["Ba", "2a", 0, 0, 0], ["Cr", "2d", 0, 0.5, 0.5], ["Cr", "4i", 0.1568, 0, 0.4711], ["Cr", "4i", 0.2056, 0, 0.8384], ["S", "4i", 0.0739, 0, 0.653], ["S", "4i", 0.2642, 0, 0.3445], ["S", "4i", 0.3359, 0, 0.0136], ["S", "4i", 0.4182, 0, 0.6856]], "relaxed_in": "r²SCAN", "starting_structure": "a calculated one from the Alexandria database"}, "values": {"band_gap_eV": 0.0}, "ground_state": {"method": "r²SCAN", "program": "dft", "energy_above_hull_meV_per_atom": 23, "band_gap_eV": 0.0, "magnetic_order": "antiferromagnetic", "kind_of_order_is_decided_in_this_method": false}, "notes_on_the_results": {"notes": ["The remaining notes are on the crystal's structure and ground state.", "The magnetic order is undecided, since the lowest states are too close to rank with confidence.", "The ground state's Fermi level lies about 0.1 eV above a gap of about 0.9 eV, with 2 electrons between them for every 28 atoms."]}, "run_times": {"this_property": ["HSE06 single point with band energies, 2 runs (28 atoms, 40 k-points, bands at 9 k-points, spin-polarised): 20 to 21 min each on 32 vCPUs (AMD EPYC).", "PBEsol+U single point, 6 runs (28 atoms, 12 k-points, spin-polarised): 15 to 23 s each on 4 vCPUs (AMD EPYC), summing to 1.9 min.", "PBEsol+U search for the lowest filling of the orbitals (28 atoms, 12 k-points, spin-polarised, light settings): 4.4 min on 4 vCPUs (AMD EPYC).", "Together these used 22 vCPU-hours."]}}